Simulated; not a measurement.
{"step": "SiH3N(CH3)2* → N(CH3)2* + SiH3*", "covered_by": "CO*, 4 in the cell, or 3.6 a nm²", "face": "CoSi₂(111)", "about": "Part of a network of reactions for the thermal atomic layer deposition of CoSi2 on itself. The slab was cut from the crystal at rev-vdW-DF2's lattice (a = 5.349 Å), and is 10.7 Å thick, with its lowest 50% of atoms held and Si outermost. In rev-vdW-DF2 it had the lowest surface energy of 18 endings of 9 low-index faces that aren't polar, each in its smallest cell, at chemical potentials midway between those of the film's equilibria with its two neighbouring solids. In rev-vdW-DF2's tests of this slab with Cl, CO and an adatom, a finer k-mesh than the energies' moved an energy of adsorption by up to 0.02 eV (1.6%), a wider cell (where the site was the same) by 0.01 eV (1.2%), and more held layers by 0.09 eV (7.5%), where the percentages are of those energies' mean size.", "method": "Plane-wave PAW DFT in our DFT code. rev-vdW-DF2 made the structures and vibrations, from starts that learned potentials proposed, and r²SCAN+rVV10, optB88-vdW and RPBE are single points on those structures. optB88-vdW is close kin to rev-vdW-DF2, so their agreement shows little. RPBE has no dispersion, so it binds large fragments too weakly, to the slab and to each other. A star marks what is adsorbed. Energies are electronic, with no zero-point energy unless they say so. PET-MAD ran with D3 dispersion. The slab is Co36Si72, with its lowest 54 atoms held, in a cell of 1.12 nm² by 27.5 Å, with a dipole correction. Its k-mesh is 2×2 shifted for structures and 3×3 shifted for energies, which are extrapolated from a Gaussian smearing of 0.2 eV. Each energy had a search for lower electronic states. rev-vdW-DF2's also tested for a magnet, and the other methods have spin only where it found one. In a bond or a structure the slab's atoms are marked (s) and the layer's (l), and z is from the slab's highest atom under the layer alone. Atoms count as bonded within 1.22 times the sum of their covalent radii plus 0.1 Å, and hollows of different stacking aren't told apart. Wavenumbers are with the slab held still, so by the reduced mass the stretch of a bond to one of its atoms is too low, by up to about half where that atom is much the lighter. The layer is held still too, so the stretch of a heavy atom's bond to one of its light atoms can be several times too low. The layer's copies are spectators, and whatever the equation names is added to them. Every structure has that same count, which stay whole on the slab but are arranged anew, and its energy is taken against the layer alone, as its own search arranged it, which needn't be the lowest way. What is added can squeeze the spectators into the rest of a small cell, which can cost more than on a wide face at this coverage. Only a metal atom that is added, bare or in a complex, may bond to spectators, and not if one of its ligands is their like. Any other bond to one counts as another species, and so as another step. Whether such a layer would form, or last at a process's temperature, isn't tested here. Each reactant and product is at its lowest found, in a cell of its own with the whole layer. But SiH3N(CH3)2* was sought by landing the free molecule, so a lower form may lie behind a barrier. A path may pass through such a form, and the values still count from the given one.", "the_layer_alone_in_rev-vdW-DF2": {"copies_by_their_bonds": {"C to 1 Co": 4}}, "search": "The learned potential PET-MAD began 36 scans and 80 guesses with the bonds half made, tried tops in 128 further arrangements of the spectators, and refined the lowest. DFT tried 1 of its lowest paths, and a lower one may exist. Moves between sites, of the spectators too, are taken to be faster than the step.", "known_errors": ["Against 15 barriers of small molecules on Ru, Rh, Ir and NiAl, derived from measurements (three are those of functionals that match molecular beams, one of them RPBE), the mean absolute error was 0.41 eV (46% of the mean size) in rev-vdW-DF2, 0.50 (55%) in r²SCAN+rVV10, 0.35 (39%) in optB88-vdW and 0.16 (18%) in RPBE. On average rev-vdW-DF2 put the 7 from the gas 0.56 eV (77%) too low, the 5 splittings on the surface 0.29 eV (31%) too low and the 3 recombinations 0.28 eV (22%) too high. In rev-vdW-DF2, 29 differences between them of over 0.2 eV (0.87 on average) were 58% off, and 86% had the right sign. So rev-vdW-DF2 missed our pass mark (0.2 eV and 25%, with differences under 50% off and 85% right in sign). RPBE met it. Trends between faces are barely tested. No measured case had a halogen, a precursor or a large ligand, or was on Mo or a silicide.", "That check is of clean faces. Among spectators only two values were checked, water's binding among O on Ru and CO's barrier to burning among O on Rh (with 0.44 of a layer, against the measured 0.5), and the mean absolute error was 0.18 eV (20% of the mean size) in rev-vdW-DF2, 0.33 (37%) in r²SCAN+rVV10, 0.18 (21%) in optB88-vdW and 0.27 (30%) in RPBE. These are too few for a pass.", "A lower arrangement may exist. A fragment that is no step's reactant has seldom had such a start.", "Of 161 random states and tops on covered faces, a search twice as long from another seed found one lower by over 0.1 eV for 29 (18%), by 1.12 eV at most, and only a higher one for 25. It found one for 1 of the 2 that had none.", "In 14 random cases with no spin in the narrower cells, VASP's r²SCAN+rVV10 gave the saddles' heights over their two ends within 0.008 eV of this program's on average (1.0% of their mean size), and 0.04 eV at worst."], "outcome": "The top is a saddle that was converged on DFT's forces, with a negative curvature along its mode. DFT relaxations from its two sides gave the structures before and after it. Those could stop at 0.05 eV/Å, so either may be a shelf and no true minimum.", "top_above_the_reactants_eV": {"covered": {"rev-vdW-DF2": 0.7, "r²SCAN+rVV10": 0.67, "optB88-vdW": 0.76, "RPBE": 0.78, "range": "0.11 eV, 15% of their mean size (0.09 eV without RPBE)"}}, "top_above_the_free_molecule_eV": {"covered": {"rev-vdW-DF2": -0.29, "r²SCAN+rVV10": -0.4, "optB88-vdW": -0.33, "RPBE": 1.08, "range": "1.48 eV, 282% of their mean size (0.11 eV without RPBE)", "signs": "differ, but only by RPBE's"}}, "rates": {"about": "By transition-state theory, at kT/h over the highest in free energy of the top and the two sides, with no tunnelling, diffusion or count of equivalent paths. Where two fragments meet, a constant is per site, and is to be multiplied by both coverages. The adsorbate's atoms vibrate harmonically on a rigid slab, with imaginary modes and those under 50 cm⁻¹ raised to that, which understates the entropy of what is loosely bound. They leave out the layer's own vibrations and the entropy of its arrangements. The products apart have no energy here, so no rise to them is counted.", "°C": [200, 300, 400], "forward": {"rev-vdW-DF2_zero_point_change_to_the_top_eV": -0.02, "rev-vdW-DF2_prefactor_over_the_top_at_300_°C_per_s": "1.3e+12", "log10_rate_constant_per_s": {"rev-vdW-DF2": [4.8, 6.1, 7.0], "r²SCAN+rVV10": [5.1, 6.3, 7.2], "optB88-vdW": [4.2, 5.6, 6.5], "RPBE": [4.0, 5.4, 6.4], "range": [1.1, 0.9, 0.8], "range_without_RPBE": [0.9, 0.7, 0.7]}}, "from_the_gas": {"about": "Of an ideal gas that is trapped at every collision, and then either leaves or takes this step, on 15 sites a nm². It assumes a free way to where the path begins, which may be a ready hole in the layer, so the real chance may be orders of magnitude lower.", "collisions_per_site_and_s_at_10_Pa": [9300.0, 8500.0, 7800.0], "log10_chance_per_collision_if_the_way_in_is_free": {"rev-vdW-DF2": [-3.6, -4.0, -4.2], "r²SCAN+rVV10": [-2.5, -3.1, -3.4], "optB88-vdW": [-3.3, -3.7, -3.9], "RPBE": [-18.2, -16.0, -14.5], "range": [15.7, 12.9, 11.1], "range_without_RPBE": [1.1, 0.9, 0.8]}}}, "in_rev-vdW-DF2": {"apart": {"SiH3N(CH3)2*": "N to 1 Si", "SiH3*": "Si to 1 Co and 3 Si"}, "along_the_path": {"before": {"eV_against_the_top_on_the_structures_mesh": -0.62, "parting_N5–Si10_Å": 1.83, "bonded": "N to 1 Si"}, "top": {"eV_against_the_top_on_the_structures_mesh": 0.0, "parting_N5–Si10_Å": 1.99, "bonded": "N to 1 Si"}, "after": {"eV_against_the_top_on_the_structures_mesh": -0.49, "parting_N5–Si10_Å": 2.96, "bonded": "N to 1 Si; Si to 1 Co and 2 Si"}}, "at_the_top": {"bonds_to_the_slab_Å": {"N5–Si(s)": [1.96]}, "own_bonds_Å": {"C1–N5": 1.49, "N5–C6": 1.49, "N5–Si10": 1.99, "Si10–H11": 1.5, "Si10–H12": 1.49, "Si10–H13": 1.5}, "bader_charge_e": -0.2, "bader_charges_e": {"C1": 0.27, "N5": -1.44, "C6": 0.28, "Si10": 2.45}, "work_function_eV": {"the_layer_alone": 5.38, "with_it": 4.74}, "wavenumbers_cm-1": "196i 90 96 116 183 229 238 259 285 316 337 461 481 540 716 820 849 922 979 1063 1070 1086 1144 1185 1378 1406 1406 1419 1431 1438 2062 2088 2159 2932 2950 2999 3020 3060 3062", "to_the_nearest_spectators_Å": ["H11–C(l) 2.60", "H9–C(l) 2.70", "H12–C(l) 2.71"], "structure_Å": "C1 0.00 0.00 2.77; H2 0.30 0.16 3.82; H3 -0.20 0.96 2.30; H4 -0.92 -0.60 2.74; N5 1.09 -0.73 2.05; C6 1.22 -2.06 2.71; H7 0.30 -2.64 2.54; H8 1.40 -1.93 3.78; H9 2.06 -2.61 2.27; Si10 2.74 0.33 2.36; H11 4.17 0.70 2.11; H12 2.10 1.67 2.54; H13 2.90 -0.36 3.69; Si(s) 0.74 -0.91 0.13; C(l) 6.60 0.04 1.46; C(l) 4.57 -3.16 1.43; C(l) 0.55 3.59 1.42"}}, "notes": ["The clean face's top is no saddle.", "In RPBE the reactant lies above the free molecule at this structure, so barriers and rates from that state mean little there."], "doubts": ["The barrier to getting through the layer from the gas has no estimate here, and may be what limits this step."], "notes_on_the_results": {"doubts": ["The clean face's top moves an atom of the slab by 0.89 Å, so it doesn't simply lie on the face as that was cut."]}, "run_times": ["a search for a fragment's layers with the learned potential PET-MAD (144 atoms): 5,457 s on 16 vCPUs (AMD EPYC).", "anneals by molecular dynamics, and relaxations with a learned potential, and not DFT (116 atoms): 148 s on one shared H100.", "relaxations with a learned potential, and not DFT (116 atoms): 1 s on one shared H100.", "rev-vdW-DF2 relaxation of a slab in our DFT code, 4 runs (116 atoms): 117 to 156 s each on 16 vCPUs (AMD EPYC, Intel Xeon).", "rev-vdW-DF2 single point on a slab in our DFT code, with a search for lower electronic states, 3 runs (116 to 129 atoms): 50 to 374 s each on 16 vCPUs (AMD EPYC).", "a search for a fragment's poses with the learned potential PET-MAD (121 atoms): 1,353 s on 16 vCPUs (AMD EPYC).", "a search for a step's saddles with the learned potential PET-MAD, 2 runs (121 to 129 atoms): 7,739 to 11,791 s each on 16 vCPUs (AMD EPYC, Intel Xeon).", "a search for a fragment's poses among spectators with the learned potential PET-MAD (129 atoms): 839 s on 16 vCPUs (AMD EPYC).", "rev-vdW-DF2 search for a saddle and its ends in our DFT code, with the learned potential PET-MAD choosing the steps (129 atoms): 751 s on 16 vCPUs (Intel Xeon).", "r²SCAN+rVV10 single point on a slab in our DFT code, with a search for lower electronic states, 2 runs (116 to 129 atoms): 226 to 279 s each on 16 vCPUs (AMD EPYC, Intel Xeon).", "optB88-vdW single point on a slab in our DFT code, with a search for lower electronic states, 2 runs (116 to 129 atoms): 78 to 93 s each on 16 vCPUs (AMD EPYC, Intel Xeon).", "RPBE single point on a slab in our DFT code, with a search for lower electronic states, 2 runs (116 to 129 atoms): 48 to 49 s each on 16 vCPUs (AMD EPYC).", "rev-vdW-DF2 force constants of an adsorbate by finite differences in our DFT code, 3 runs (129 atoms): 291 to 1,436 s each on 16 vCPUs (AMD EPYC, Intel Xeon)."]}